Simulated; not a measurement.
{"material": "amorphous SiO₂/largely crystalline HfO₂ with an oxide layer of 50% Lu and 50% Sc", "family": "dipole layers between amorphous silica and largely crystalline hafnia", "design": {"dopant": "Sc", "codopant": "Lu", "share": 50}, "added_cations_1e14_per_cm2": {"Lu": 3.63, "Sc": 3.63}, "method": "Learned potentials made this structure. NEP89 quenched the two films, and PET-MAD relaxed them, and then, with every mass set to 25 u, melted the middle of the stack at 5000 K, held it at 3200 K for 4.5 ps, cooled it to 1400 K in 9 ps and then to 100 K, and relaxed it. r²SCAN at 500 eV (PAW, Γ point, dipole correction) then relaxed it for up to 12 steps, towards 0.12 eV/Å. Atoms tagged 0 stayed where the potentials put them, and those tagged 2 moved as one body. The undoped stacks' and crystalline oxides' values were calculated beforehand in the DFT code, with the same PAW files. A threshold shift is the vacuum step of a blank, which is the same stack with a layer of HfO₂, less this stack's.", "check_against_measurements": "This method missed its check: for six elements, differences between mean shifts were 0.32 V off, where 0.25 was allowed and predicting no change gives 0.44. That supports a large change's direction, and not its size. The other quantities are unchecked. No measured shift was compared for Lu. Measured with Sc alone, in other stacks: −0.05 V for a whole film of its oxide, with fixed charge taken out (Adachi et al., ECS Transactions 11(4), 157, 2007).", "limits": "There is no silicon channel, gate metal or fixed charge, and the layer was put at the interface by hand. The potentials have no explicit long-range electrostatics. PET-MAD's energies favour large dipoles more than r²SCAN's do, so it probably exaggerates differences between layers. The slab's free faces can set its gap. The melt's height is fixed by an assumed volume for each oxide, which the added thickness mostly repeats.", "note": "This is one small glass. Its step scatters from glass to glass by 0.6 to 1.2 V, depending on the layer, so only the mean of many is a prediction. A state's shares are as the DFT code divides it among the atoms, and another division would give other shares.", "zero_of_the_shifts": "The blank only adds HfO₂ to HfO₂, which should shift nothing, yet its vacuum step lies 0.26 ± 0.05 V from that of the stack with no layer, for an unknown cause. So the zero of these shifts is unsure by about that much, and those from the blank were mostly more negative than the measured ones. This layer's mean shift is negative from the blank and positive from the stack with no layer, so the calculation doesn't show which way it moves a threshold.", "threshold_shift_of_all_cells_V": {"mean": -0.151, "standard_error": 0.079, "cells": 128, "mean_from_the_stack_with_no_layer": 0.113}, "r2SCAN": {"vacuum_step_hafnia_less_silica_eV": -2.097, "slab_gap_eV": 3.819, "highest_filled_state_shares": {"O": 0.94, "Si": 0.04, "Hf": 0.0, "Sc": 0.0, "Lu": 0.02}, "lowest_empty_state_shares": {"O": 0.4, "Si": 0.0, "Hf": 0.6, "Sc": 0.0, "Lu": 0.0}, "threshold_shift_V": 0.306, "largest_force_left_eV_per_angstrom": 0.084, "dopants": {"Lu": {"effective_coordination_number": 5.36, "oxygen_bond_angstrom": 2.206, "share_of_its_oxygens_on_Si": 0.47, "share_of_its_oxygens_on_Hf": 0.58}, "Sc": {"effective_coordination_number": 5.05, "oxygen_bond_angstrom": 2.087, "share_of_its_oxygens_on_Si": 0.44, "share_of_its_oxygens_on_Hf": 0.62}}, "Si_O_Si_bridges": 40, "oxygens_on_one_Si": 17, "O_O_bonds": 0}, "structure_from_the_learned_potentials": {"cell_angstrom": [10.5, 10.5, 29.0], "elements": "O O Si O Si O Si O O O O Si O Si O O Si O O O O O O Si O O O O Si O O O Si Si Si O O Si O O Si O Si O O Si Si O O Si O Si Si O Si Si O O O O O O O O O O O Si O O Si Si Hf O O Hf O Hf Hf O O O O O O Hf O Hf O O O O O Hf Hf O Hf Hf O O Hf Hf O O Hf Hf Hf O O Hf O Hf O O O O O O Hf Hf O O O Hf O Hf O O O O O O O O O O O O Hf O O O Hf Hf O O O Sc O Lu Lu O Lu Lu O Sc O Sc O O O O Sc O", "tags": "11100011000100101010111111001111011110100100110001010000101110011011010122222211221222221121222212211121121121211122221212121121112111112112112111111111111111111111", "positions_angstrom": [[8.481, 1.074, 14.818], [3.88, 7.026, 8.99], [0.969, 5.522, 10.738], [10.055, 2.446, 9.098], [4.059, 4.326, 6.148], [10.076, 6.903, 7.94], [1.598, 6.141, 13.89], [9.566, 9.679, 12.609], [9.13, 8.247, 6.061], [6.52, 6.773, 7.903], [8.006, 0.011, 5.993], [4.098, 8.255, 10.032], [5.602, 4.932, 6.082], [1.937, 6.441, 5.84], [9.882, 5.937, 10.625], [5.473, 0.71, 6.73], [6.988, 6.802, 13.587], [7.048, 4.171, 8.135], [7.647, 6.36, 15.02], [9.766, 10.467, 7.846], [8.843, 0.288, 10.25], [5.705, 8.326, 10.108], [3.41, 9.711, 9.685], [3.197, 0.862, 9.587], [4.935, 4.744, 9.727], [8.107, 6.754, 12.422], [3.003, 5.303, 5.302], [2.064, 6.485, 7.465], [10.04, 0.064, 11.352], [7.346, 5.298, 10.489], [2.337, 5.086, 9.909], [2.743, 5.146, 14.45], [3.913, 1.186, 6.574], [8.404, 6.436, 10.846], [6.469, 4.251, 9.678], [4.774, 2.788, 12.761], [1.305, 6.163, 12.27], [9.46, 9.825, 6.356], [5.563, 6.014, 13.397], [7.665, 1.368, 8.188], [1.809, 9.397, 6.097], [8.115, 7.692, 9.853], [6.841, 5.403, 7.079], [6.835, 9.361, 8.106], [6.179, 0.82, 12.314], [0.547, 2.471, 10.487], [6.793, 7.977, 8.962], [0.389, 10.054, 5.572], [3.007, 0.001, 5.865], [5.534, 2.053, 11.45], [3.948, 2.685, 5.856], [3.621, 5.394, 9.005], [1.074, 7.456, 8.3], [0.328, 6.162, 5.535], [9.141, 1.09, 8.862], [9.542, 6.713, 6.413], [2.24, 5.74, 17.782], [3.537, 4.511, 7.628], [6.578, 2.902, 10.575], [9.04, 1.906, 17.394], [0.644, 3.937, 11.079], [3.166, 1.264, 8.02], [1.465, 8.93, 7.66], [10.386, 1.621, 11.71], [3.602, 7.834, 11.515], [2.218, 7.992, 5.335], [1.265, 7.29, 9.919], [2.368, 1.723, 16.366], [8.254, 5.712, 6.3], [1.953, 1.72, 10.156], [6.946, 0.243, 7.236], [1.967, 4.171, 18.055], [9.851, 8.867, 23.261], [2.847, 2.37, 21.692], [8.096, 4.774, 23.688], [8.099, 0.96, 22.172], [9.845, 2.372, 21.689], [4.598, 0.96, 22.175], [6.323, 7.324, 19.435], [5.261, 8.975, 19.167], [2.847, 7.618, 21.676], [1.099, 10.012, 23.693], [7.804, 8.996, 19.709], [8.102, 10.016, 23.693], [9.849, 5.09, 21.873], [6.349, 8.868, 23.265], [6.347, 10.344, 21.883], [1.1, 6.205, 22.156], [2.356, 7.599, 14.05], [8.193, 6.383, 20.067], [4.595, 10.015, 23.698], [0.512, 3.816, 18.753], [9.854, 7.618, 21.673], [2.849, 3.623, 23.274], [6.348, 3.626, 23.269], [8.096, 2.33, 23.645], [2.986, 1.795, 19.62], [9.847, 3.624, 23.271], [9.85, 10.344, 21.877], [10.111, 10.249, 18.494], [4.543, 0.929, 13.807], [1.567, 9.624, 17.678], [4.6, 2.328, 23.649], [4.496, 6.492, 20.016], [6.471, 0.022, 19.154], [1.099, 0.959, 22.171], [9.646, 5.408, 19.005], [3.479, 1.874, 15.218], [1.098, 7.569, 23.631], [9.754, 8.592, 19.711], [1.099, 4.768, 23.689], [9.508, 7.148, 16.066], [0.458, 8.679, 16.344], [3.165, 3.617, 19.011], [6.349, 5.091, 21.868], [8.101, 7.576, 23.627], [6.344, 2.37, 21.688], [2.85, 5.088, 21.875], [2.637, 7.165, 19.438], [8.099, 6.208, 22.153], [8.452, 8.791, 15.478], [4.6, 4.772, 23.689], [6.238, 2.091, 18.293], [2.848, 8.866, 23.263], [5.934, 0.25, 14.991], [9.751, 1.943, 19.205], [1.094, 2.325, 23.646], [1.409, 8.839, 19.58], [1.104, 1.274, 20.005], [4.763, 5.563, 16.124], [6.351, 7.621, 21.675], [2.918, 0.904, 17.751], [6.295, 4.937, 18.676], [8.592, 3.691, 19.563], [3.524, 9.948, 13.142], [8.828, 5.365, 17.135], [4.602, 7.575, 23.627], [7.095, 10.296, 17.293], [6.68, 3.294, 19.714], [2.848, 10.343, 21.88], [0.927, 6.222, 20.04], [4.732, 1.042, 20.105], [4.599, 6.207, 22.154], [6.698, 5.327, 16.71], [6.334, 3.681, 15.496], [4.549, 8.221, 15.475], [6.67, 7.299, 17.421], [4.706, 4.432, 14.377], [2.942, 8.159, 17.678], [9.547, 0.043, 16.275], [1.609, 8.429, 11.894], [0.829, 9.871, 10.732], [7.097, 1.817, 16.252], [7.716, 10.232, 13.444], [4.463, 1.455, 10.408], [4.352, 8.14, 13.472], [1.961, 3.243, 16.728], [6.402, 8.835, 16.034], [9.813, 7.356, 18.186], [1.141, 0.703, 16.136], [6.486, 8.38, 13.666], [8.024, 1.192, 20.069], [3.272, 6.85, 16.103], [0.262, 6.214, 14.807]]}, "structure_after_r2SCAN": {"cell_angstrom": [10.5, 10.5, 29.0], "elements": "O O Si O Si O Si O O O O Si O Si O O Si O O O O O O Si O O O O Si O O O Si Si Si O O Si O O Si O Si O O Si Si O O Si O Si Si O Si Si O O O O O O O O O O O Si O O Si Si Hf O O Hf O Hf Hf O O O O O O Hf O Hf O O O O O Hf Hf O Hf Hf O O Hf Hf O O Hf Hf Hf O O Hf O Hf O O O O O O Hf Hf O O O Hf O Hf O O O O O O O O O O O O Hf O O O Hf Hf O O O Sc O Lu Lu O Lu Lu O Sc O Sc O O O O Sc O", "tags": "11100011000100101010111111001111011110100100110001010000101110011011010122222211221222221121222212211121121121211122221212121121112111112112112111111111111111111111", "positions_angstrom": [[8.419, 1.011, 14.581], [3.911, 6.998, 8.934], [0.941, 5.504, 10.669], [10.055, 2.446, 9.098], [4.059, 4.326, 6.148], [10.076, 6.903, 7.94], [1.56, 6.03, 13.771], [9.666, 9.622, 12.556], [9.13, 8.247, 6.061], [6.52, 6.773, 7.903], [8.006, 0.011, 5.993], [4.094, 8.212, 9.991], [5.602, 4.932, 6.082], [1.937, 6.441, 5.84], [9.843, 5.793, 10.42], [5.473, 0.71, 6.73], [6.99, 6.713, 13.408], [7.048, 4.171, 8.135], [7.606, 6.295, 14.861], [9.766, 10.467, 7.846], [8.848, 0.284, 10.258], [5.7, 8.302, 10.112], [3.411, 9.678, 9.682], [3.192, 0.83, 9.564], [4.901, 4.688, 9.739], [8.206, 6.698, 12.342], [3.003, 5.303, 5.302], [2.064, 6.485, 7.465], [10.089, 0.048, 11.304], [7.265, 5.353, 10.451], [2.317, 5.08, 9.867], [2.698, 4.983, 14.216], [3.913, 1.186, 6.574], [8.427, 6.4, 10.747], [6.448, 4.246, 9.659], [4.775, 2.722, 12.637], [1.184, 6.187, 12.188], [9.46, 9.825, 6.356], [5.575, 5.921, 13.195], [7.665, 1.368, 8.188], [1.809, 9.397, 6.097], [8.137, 7.712, 9.832], [6.841, 5.403, 7.079], [6.835, 9.361, 8.106], [6.16, 0.735, 12.169], [0.568, 2.467, 10.476], [6.793, 7.977, 8.962], [0.389, 10.054, 5.572], [3.007, 0.001, 5.865], [5.562, 2.012, 11.342], [3.948, 2.685, 5.856], [3.62, 5.377, 8.996], [1.074, 7.456, 8.3], [0.328, 6.162, 5.535], [9.141, 1.09, 8.862], [9.542, 6.713, 6.413], [2.155, 5.692, 17.549], [3.537, 4.511, 7.628], [6.631, 2.892, 10.537], [8.984, 1.856, 17.151], [0.69, 3.916, 11.1], [3.166, 1.264, 8.02], [1.465, 8.93, 7.66], [10.429, 1.592, 11.698], [3.562, 7.71, 11.431], [2.218, 7.992, 5.335], [1.235, 7.278, 9.912], [2.325, 1.668, 16.134], [8.254, 5.712, 6.3], [1.977, 1.715, 10.157], [6.946, 0.243, 7.236], [1.895, 4.12, 17.805], [9.785, 8.831, 23.034], [2.782, 2.334, 21.465], [8.031, 4.738, 23.461], [8.034, 0.924, 21.946], [9.78, 2.336, 21.462], [4.533, 0.924, 21.949], [6.266, 7.279, 19.21], [5.2, 8.932, 18.934], [2.782, 7.582, 21.449], [1.034, 9.976, 23.466], [7.734, 8.958, 19.507], [8.037, 9.98, 23.467], [9.784, 5.055, 21.646], [6.284, 8.833, 23.038], [6.282, 10.309, 21.657], [1.035, 6.17, 21.929], [2.371, 7.458, 13.995], [8.121, 6.33, 19.854], [4.53, 9.98, 23.472], [0.444, 3.762, 18.504], [9.789, 7.582, 21.446], [2.784, 3.587, 23.047], [6.283, 3.591, 23.042], [8.031, 2.294, 23.418], [2.918, 1.764, 19.392], [9.782, 3.588, 23.044], [9.785, 10.309, 21.65], [10.051, 10.214, 18.267], [4.494, 0.819, 13.608], [1.516, 9.57, 17.456], [4.535, 2.292, 23.422], [4.432, 6.448, 19.794], [6.406, -0.024, 18.933], [1.034, 0.923, 21.944], [9.581, 5.358, 18.803], [3.472, 1.796, 15.024], [1.033, 7.534, 23.405], [9.689, 8.578, 19.491], [1.034, 4.732, 23.462], [9.452, 7.092, 15.89], [0.405, 8.622, 16.143], [3.087, 3.575, 18.775], [6.284, 5.056, 21.641], [8.036, 7.54, 23.4], [6.279, 2.335, 21.462], [2.785, 5.052, 21.648], [2.572, 7.116, 19.215], [8.034, 6.173, 21.927], [8.41, 8.743, 15.263], [4.535, 4.736, 23.463], [6.176, 2.047, 18.06], [2.783, 8.831, 23.037], [5.876, 0.152, 14.795], [9.686, 1.897, 18.953], [1.029, 2.289, 23.419], [1.338, 8.781, 19.358], [1.043, 1.231, 19.786], [4.717, 5.496, 15.908], [6.285, 7.585, 21.448], [2.849, 0.869, 17.534], [6.239, 4.884, 18.469], [8.533, 3.638, 19.341], [3.459, 9.822, 12.993], [8.778, 5.314, 16.953], [4.537, 7.539, 23.4], [7.048, 10.245, 17.089], [6.62, 3.237, 19.484], [2.783, 10.307, 21.653], [0.873, 6.161, 19.824], [4.666, 1.015, 19.883], [4.534, 6.171, 21.928], [6.644, 5.255, 16.502], [6.298, 3.619, 15.3], [4.549, 8.131, 15.307], [6.64, 7.241, 17.219], [4.672, 4.343, 14.171], [2.894, 8.123, 17.476], [9.524, -0.001, 16.022], [1.6, 8.449, 11.866], [0.853, 9.87, 10.631], [7.032, 1.745, 16.009], [7.712, 10.116, 13.237], [4.5, 1.427, 10.301], [4.362, 8.006, 13.316], [1.9, 3.185, 16.483], [6.375, 8.775, 15.849], [9.75, 7.322, 17.995], [1.119, 0.632, 15.868], [6.458, 8.282, 13.456], [7.961, 1.159, 19.843], [3.229, 6.797, 15.918], [0.249, 6.119, 14.721]]}, "run_times": ["melt and quench of 2 cells with the learned potential PET-MAD, 64 runs (164 atoms): 2,068 to 5,318 s each on 4 vCPUs (AMD EPYC, Intel Xeon).", "r²SCAN relaxation, 128 runs (164 atoms): 130 to 958 s each on 16 vCPUs (AMD EPYC, Intel Xeon).", "HSE06 single point, 4 runs (164 atoms): 495 to 709 s each on 16 vCPUs (AMD EPYC)."]}